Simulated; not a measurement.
{"formula": "Rb3NdAc2O6", "space_group": "C2/m", "property": "Bader charges", "method": {"name": "r²SCAN, with Bader's analysis of the density", "program": "our DFT code", "known_error": "In our tests on ten compounds of lanthanides with 4f in the core, our DFT code's charge on the lanthanide was 0.03 to 0.08 e higher than VASP's, and no other element's differed by more."}, "notes": ["A Bader charge is not an oxidation state: in a salt it's usually smaller, and in an alloy it also counts how the atoms share the space.", "Our own script averages the atoms' charges, and gives any maximum of the density on a bond between two like atoms of a non-metal or metalloid to those atoms.", "The values leave out spin–orbit coupling.", "The remaining notes are on the crystal's structure and ground state.", "Nd is calculated as trivalent, with its 4f electrons held in the core, so their moment and levels are left out. Its PAW file is pslibrary's, regenerated with an added f projector that was set by agreement with VASP.", "The gap in r²SCAN is usually too narrow, but the 4f levels that are left out, above all Pr's and Tb's, can really lie inside a wide gap, and make the real one narrower still."], "structure": {"cell": {"a": 6.577, "b": 11.394, "c": 6.931, "beta": 108.41}, "sites": [["Rb", "2a", 0, 0, 0], ["Rb", "4g", 0, 0.3366, 0], ["Nd", "2d", 0, 0.5, 0.5], ["Ac", "4h", 0, 0.1668, 0.5], ["O", "4i", 0.2403, 0, 0.6851], ["O", "8j", 0.2223, 0.3394, 0.6853]], "relaxed_in": "r²SCAN", "starting_structure": "a calculated one from the Alexandria database"}, "values": {"mean_charges_e": {"Rb": 0.8, "Nd": 2.11, "Ac": 2.17, "O": -1.48}, "mean_basin_volumes_Å3": {"Rb": 25.9, "Nd": 17.7, "Ac": 22.7, "O": 17.6}}, "ground_state": {"method": "r²SCAN", "program": "our DFT code", "energy_above_hull_meV_per_atom": 4, "magnetic_order_without_4f_moments": "none"}, "run_times": {"this_property": ["Our DFT code, r²SCAN single point with Bader charges (12 atoms, 180 k-points): 18 s on 4 vCPUs (AMD EPYC)."]}}